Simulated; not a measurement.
{"material": "Ta on 3C-SiC(001)", "family": "contacts to silicon carbide", "design": {"semiconductor": "3C-SiC", "face": "(001)", "contact": "Ta"}, "name": "Ta on 3C-SiC(001)", "semiconductor": "3C-SiC", "semiconductor_face": "(001)", "contact": "Ta", "contact_structure": "bcc", "contact_space_group": "Im-3m", "spin": "none, so any magnetic order is left out", "terminating_element": null, "segregated_element": null, "method": "Periodic cells of alternating semiconductor and contact, each with two interfaces and its own orientation of the contact, which takes the strain. The learned potential PET-MAD chose each cell's endings and arrangement. Our DFT code then relaxed all but the semiconductor's middle in r²SCAN (PAW, 480 eV). A barrier joins r²SCAN's Fermi level to the bulk's HSE06 band edges through the electrostatic potential in that middle, with spin–orbit coupling in the valence edge. It and the interface energy are means of the cell's two interfaces. The interface energy is against the bulk semiconductor and the strained contact, whose strain energy is the learned potential's, at the chemical potentials given, which are in the middle of any range that is left free, and against the pure element for any added atoms. That with no reservoir has each cell at the potentials that favour it least, of those that the two crystals allow. A relaxation has settled once its forces are under 0.12 eV/Å and the next step promises under 0.03 eV, or once they are under 0.35 eV/Å and two steps have gained under 0.03 eV.", "check_against_measurements": {"summary": "This method failed its comparison with measurements on such contacts. Against 8 published barriers of cleanly laid or reacted contacts on bare 6H-SiC, it was 0.39 eV off (root mean square), and 0.18 eV too high on average. Seven more, on oxygen-covered 3C-SiC, were 0.71 eV too low. Over all 15, the difference between two contacts was 0.51 eV off, which is worse than the 0.41 eV of predicting none, and had the right sign in only 12 of 23 pairs that differ by 0.2 eV or more. Most compounds, and interface energies, are unchecked. The calculated gaps are 0.11 to 0.14 eV under the measured ones in Hara's thesis (Kyoto University). So these values are this method's, and aren't known to be a real contact's.", "properties": {}}, "notes": ["every interface is clean and at 0 K; the search lets the outer 3 to 4 Å of each crystal mix, which for a reactive metal can take up most or all of the contact, as that may be only 11 Å thick", "the search is short and can miss the lowest arrangement, and the barriers have no image lowering or band bending", "the k-mesh is shifted to leave out the zone's centre, so states at a band's very edge aren't sampled; a negative barrier means that the Fermi level lies in the band, and its size is rough", "VASP supplied the band edges' small steps from the k-mesh to the true extrema, and the spin–orbit shift"], "caution": "Some of these results are doubtful; see the notes after them.", "electron_barrier_eV": 0.02, "hole_barrier_eV": 2.2, "hse06_band_gap_eV": 2.22, "interface_energy_J_per_m2": 1.14, "interface_energy_with_no_reservoir_J_per_m2": 1.35, "values_are": "means over the cells", "cells_without_a_result": 0, "barrier_standard_error_eV": 0.19, "barrier_standard_error_is": "from the 0.27 eV by which such a contact's cells usually scatter", "chemical_potentials_against_the_elements_eV": {"Si": -0.36, "C": -0.36, "Ta": 0.0}, "cells": [{"contact_face": "(100)", "contact_strains_percent": [-6.9, -6.9], "area_angstrom2": 37.9, "formula": "C40Si36Ta35", "electron_barrier_eV": -0.1, "hole_barrier_eV": 2.32, "interface_energy_J_per_m2": 0.69, "rough_electron_barriers_at_the_semiconductors_upper_and_lower_faces_from_the_field_in_its_middle_eV": [-0.37, 0.18], "k_mesh": [4, 4, 1], "largest_force_eV_per_angstrom": 0.106, "relaxation_settled": true, "thickest_mixed_layer_angstrom": 2.2, "contact_atoms": 35, "contact_atoms_over_3.6_angstrom_from_the_semiconductors": 16, "structure_from_the_learned_potential": {"lattice_angstrom": [[6.157, 0.0, 0.0], [0.0, 6.157, 0.0], [-1.537, 1.531, 36.661]], "species": ["Ta", "Ta", "Ta", "Ta", "C", "C", "C", "Ta", "Ta", "Ta", "Ta", "C", "Ta", "Si", "Si", "Si", "Si", "C", "C", "C", "C", "Si", "Si", "Si", "Si", "C", "C", "C", "C", "Si", "Si", "Si", "Si", "C", "C", "C", "C", "Si", "Si", "Si", "Si", "C", "C", "C", "C", "Si", "Si", "Si", "Si", "C", "C", "C", "C", "Si", "Si", "Si", "Si", "C", "C", "C", "C", "Si", "Si", "Si", "Si", "C", "C", "C", "C", "Si", "Si", "Si", "Si", "C", "C", "C", "C", "Si", "Si", "Si", "Si", "Ta", "Ta", "Ta", "Ta", "Ta", "Ta", "C", "C", "C", "C", "Ta", "Ta", "Ta", "Ta", "Ta", "Ta", "Ta", "Ta", "Ta", "Ta", "Ta", "Ta", "Ta", "Ta", "Ta", "Ta", "Ta", "Ta", "Ta", "Ta"], "cartesian_positions_angstrom": [[1.536, 4.621, -13.197], [4.618, 1.544, -13.19], [1.536, 1.541, -13.195], [4.618, 4.624, -13.12], [4.618, 4.62, -10.96], [1.539, 4.619, -10.969], [4.618, 1.542, -10.936], [3.062, 3.06, -10.928], [0.016, 3.06, -10.922], [3.063, 0.025, -10.926], [0.016, 0.024, -10.921], [1.539, 1.542, -10.9], [4.614, 4.62, -8.863], [2.737, 3.007, -8.184], [0.336, 3.007, -8.18], [2.74, 0.074, -8.181], [0.336, 0.074, -8.18], [3.098, 4.62, -7.114], [6.136, 4.62, -7.113], [0.027, 1.541, -7.049], [3.05, 1.542, -7.052], [4.617, 1.541, -6.033], [1.54, 4.62, -6.019], [4.618, 4.62, -5.96], [1.539, 1.542, -5.942], [1.539, -0.013, -4.899], [1.539, 3.096, -4.899], [4.617, 0.011, -4.914], [4.617, 3.071, -4.914], [3.079, 3.079, -3.81], [3.079, 0.0, -3.81], [6.157, 3.079, -3.81], [6.157, 0.0, -3.81], [3.079, 4.618, -2.721], [3.079, 1.539, -2.721], [6.157, 4.618, -2.721], [6.157, 1.539, -2.721], [4.618, 1.539, -1.633], [4.618, 4.618, -1.633], [1.539, 1.539, -1.633], [1.539, 4.618, -1.633], [4.618, 3.079, -0.544], [4.618, 0.0, -0.544], [1.539, 3.079, -0.544], [1.539, 0.0, -0.544], [0.0, 0.0, 0.544], [0.0, 3.079, 0.544], [3.079, 0.0, 0.544], [3.079, 3.079, 0.544], [0.0, 1.539, 1.633], [0.0, 4.618, 1.633], [3.079, 1.539, 1.633], [3.079, 4.618, 1.633], [1.539, 4.618, 2.721], [1.539, 1.539, 2.721], [4.618, 4.618, 2.721], [4.618, 1.539, 2.721], [1.539, 0.0, 3.81], [1.539, 3.079, 3.81], [4.618, 0.0, 3.81], [4.618, 3.079, 3.81], [3.092, 3.076, 4.886], [3.092, -0.002, 4.886], [6.145, 3.076, 4.887], [6.145, -0.001, 4.887], [3.1, 1.537, 5.993], [3.1, 4.615, 5.993], [6.135, 4.616, 5.994], [6.135, 1.538, 5.994], [1.541, 1.535, 7.015], [1.54, 4.614, 7.014], [4.618, 1.536, 7.11], [4.618, 4.615, 7.11], [1.54, -0.004, 8.059], [1.54, 3.074, 8.059], [4.617, 6.154, 8.247], [4.617, 3.075, 8.247], [0.194, -0.003, 9.295], [0.194, 3.076, 9.295], [2.879, -0.003, 9.304], [2.879, 3.075, 9.304], [4.617, 4.615, 10.146], [4.617, 1.536, 10.146], [3.019, 3.075, 12.197], [3.019, -0.003, 12.197], [0.051, -0.004, 12.198], [0.051, 3.075, 12.198], [1.535, 1.534, 12.206], [1.535, 4.612, 12.206], [4.613, 1.535, 12.238], [4.613, 4.613, 12.238], [4.611, 1.535, 14.383], [4.611, 4.614, 14.383], [1.534, 1.534, 14.472], [1.534, 4.612, 14.472], [3.087, 6.151, 16.288], [3.087, 3.072, 16.287], [6.142, 6.151, 16.287], [6.142, 3.072, 16.287], [1.535, 1.533, 18.056], [1.535, 4.609, 18.056], [4.616, 1.533, 18.084], [4.616, 4.609, 18.084], [6.16, 3.071, 19.856], [6.16, 6.15, 19.851], [3.074, 3.072, 19.849], [3.074, 6.15, 19.832], [4.612, 4.616, 21.63], [4.612, 1.53, 21.629], [1.544, 4.616, 21.634], [1.544, 1.531, 21.634]]}, "structure_relaxed_in_r2scan": {"lattice_angstrom": [[6.157, 0.0, 0.0], [0.0, 6.157, 0.0], [-1.617, 1.542, 36.819]], "species": ["Ta", "Ta", "Ta", "Ta", "C", "C", "C", "Ta", "Ta", "Ta", "Ta", "C", "Ta", "Si", "Si", "Si", "Si", "C", "C", "C", "C", "Si", "Si", "Si", "Si", "C", "C", "C", "C", "Si", "Si", "Si", "Si", "C", "C", "C", "C", "Si", "Si", "Si", "Si", "C", "C", "C", "C", "Si", "Si", "Si", "Si", "C", "C", "C", "C", "Si", "Si", "Si", "Si", "C", "C", "C", "C", "Si", "Si", "Si", "Si", "C", "C", "C", "C", "Si", "Si", "Si", "Si", "C", "C", "C", "C", "Si", "Si", "Si", "Si", "Ta", "Ta", "Ta", "Ta", "Ta", "Ta", "C", "C", "C", "C", "Ta", "Ta", "Ta", "Ta", "Ta", "Ta", "Ta", "Ta", "Ta", "Ta", "Ta", "Ta", "Ta", "Ta", "Ta", "Ta", "Ta", "Ta", "Ta", "Ta"], "cartesian_positions_angstrom": [[1.536, 4.616, -13.222], [4.63, 1.538, -13.21], [1.538, 1.538, -13.168], [4.624, 4.617, -13.164], [4.619, 4.617, -11.052], [1.54, 4.617, -11.097], [4.621, 1.538, -11.079], [3.072, 3.066, -10.889], [0.01, 3.067, -10.88], [3.072, 0.011, -10.889], [0.01, 0.01, -10.88], [1.542, 1.538, -10.835], [4.618, 4.617, -8.952], [2.728, 3.008, -8.183], [0.35, 3.008, -8.18], [2.728, 0.069, -8.183], [0.35, 0.069, -8.18], [3.092, 4.617, -7.107], [6.142, 4.617, -7.106], [0.024, 1.539, -7.055], [3.056, 1.538, -7.057], [4.618, 1.539, -6.038], [1.539, 4.617, -6.014], [4.617, 4.618, -5.976], [1.54, 1.539, -5.944], [1.54, -0.015, -4.891], [1.54, 3.092, -4.89], [4.618, 0.008, -4.911], [4.618, 3.072, -4.912], [3.079, 3.079, -3.81], [3.079, 0.0, -3.81], [6.157, 3.079, -3.81], [6.157, 0.0, -3.81], [3.079, 4.618, -2.721], [3.079, 1.539, -2.721], [6.157, 4.618, -2.721], [6.157, 1.539, -2.721], [4.618, 1.539, -1.633], [4.618, 4.618, -1.633], [1.539, 1.539, -1.633], [1.539, 4.618, -1.633], [4.618, 3.079, -0.544], [4.618, 0.0, -0.544], [1.539, 3.079, -0.544], [1.539, 0.0, -0.544], [0.0, 0.0, 0.544], [0.0, 3.079, 0.544], [3.079, 0.0, 0.544], [3.079, 3.079, 0.544], [0.0, 1.539, 1.633], [0.0, 4.618, 1.633], [3.079, 1.539, 1.633], [3.079, 4.618, 1.633], [1.539, 4.618, 2.721], [1.539, 1.539, 2.721], [4.618, 4.618, 2.721], [4.618, 1.539, 2.721], [1.539, 0.0, 3.81], [1.539, 3.079, 3.81], [4.618, 0.0, 3.81], [4.618, 3.079, 3.81], [3.094, 3.075, 4.899], [3.093, 0.004, 4.898], [6.142, 3.08, 4.897], [6.142, -0.001, 4.896], [3.104, 1.538, 6.001], [3.106, 4.619, 5.991], [6.131, 4.619, 5.993], [6.131, 1.538, 5.989], [1.534, 1.54, 7.025], [1.539, 4.62, 7.022], [4.624, 1.541, 7.139], [4.62, 4.618, 7.138], [1.535, 0.001, 8.048], [1.534, 3.081, 8.045], [4.619, 6.158, 8.282], [4.614, 3.08, 8.266], [0.254, 0.001, 9.369], [0.247, 3.079, 9.361], [2.852, 0.001, 9.322], [2.856, 3.08, 9.315], [4.624, 4.612, 10.137], [4.624, 1.546, 10.137], [2.966, 3.079, 12.062], [2.965, 0.001, 12.012], [-0.002, 0.001, 12.086], [-0.0, 3.079, 12.151], [1.495, 1.538, 12.32], [1.495, 4.62, 12.32], [4.556, 1.534, 12.29], [4.556, 4.624, 12.29], [4.527, 1.521, 14.383], [4.527, 4.638, 14.383], [1.498, 1.521, 14.459], [1.498, 4.638, 14.459], [3.027, 6.158, 16.323], [3.026, 3.08, 16.284], [6.075, 6.158, 16.26], [6.076, 3.08, 16.206], [1.456, 1.549, 18.07], [1.456, 4.61, 18.07], [4.562, 1.548, 18.093], [4.562, 4.611, 18.093], [6.091, 3.08, 19.983], [6.09, 6.158, 19.987], [2.998, 3.08, 19.969], [2.999, 6.159, 19.95], [4.537, 4.622, 21.776], [4.537, 1.538, 21.776], [1.472, 4.62, 21.795], [1.472, 1.54, 21.795]]}}, {"contact_face": "(100)", "contact_strains_percent": [4.2, 4.2], "area_angstrom2": 47.4, "formula": "C51Si53Ta37", "electron_barrier_eV": 0.14, "hole_barrier_eV": 2.08, "interface_energy_J_per_m2": 1.59, "k_mesh": [4, 4, 1], "largest_force_eV_per_angstrom": 0.082, "relaxation_settled": true, "thickest_mixed_layer_angstrom": 3.1, "contact_atoms": 37, "contact_atoms_over_3.6_angstrom_from_the_semiconductors": 16, "structure_from_the_learned_potential": {"lattice_angstrom": [[3.079, 6.157, 0.0], [-6.157, 3.079, 0.0], [3.208, -0.625, 37.344]], "species": ["Ta", "Ta", "Ta", "Ta", "Ta", "Ta", "Ta", "Ta", "C", "Ta", "Ta", "Ta", "Ta", "C", "Si", "Si", "C", "Si", "Si", "Si", "Si", "Si", "C", "C", "C", "C", "C", "Si", "Si", "Si", "Si", "Si", "C", "C", "C", "C", "C", "Si", "Si", "Si", "Si", "Si", "C", "C", "C", "C", "C", "Si", "Si", "Si", "Si", "Si", "C", "C", "C", "C", "C", "Si", "Si", "Si", "Si", "Si", "C", "C", "C", "C", "C", "Si", "Si", "Si", "Si", "Si", "C", "C", "C", "C", "C", "Si", "Si", "Si", "Si", "Si", "C", "C", "C", "C", "C", "Si", "Si", "Si", "Si", "Si", "C", "C", "C", "C", "C", "Si", "Si", "Si", "Si", "Si", "C", "C", "C", "C", "C", "Si", "Si", "Si", "Si", "Si", "Ta", "Si", "C", "Ta", "Ta", "Ta", "Ta", "C", "C", "Ta", "Ta", "Ta", "Ta", "Ta", "Ta", "Ta", "Ta", "Ta", "Ta", "Ta", "Ta", "Ta", "Ta", "Ta", "Ta", "Ta", "Ta", "Ta", "Ta"], "cartesian_positions_angstrom": [[2.029, 5.794, -16.071], [-0.888, 7.26, -16.105], [-2.547, 4.319, -15.923], [0.642, 2.71, -15.91], [-4.903, 3.215, -14.558], [-1.723, 1.98, -14.516], [-3.104, 6.844, -14.381], [-0.216, 5.005, -14.363], [-4.053, 5.048, -14.332], [0.487, 2.639, -12.802], [1.888, 5.884, -12.781], [-2.596, 4.285, -12.733], [-0.626, 7.314, -12.624], [-1.617, 1.97, -12.258], [-4.981, 3.291, -12.052], [-3.111, 6.788, -11.84], [-0.14, 4.718, -11.721], [1.334, 4.61, -10.429], [-1.902, 1.603, -10.428], [-4.273, 4.68, -10.341], [-1.549, 4.646, -10.338], [-1.329, 7.657, -10.207], [1.514, 6.177, -9.368], [-1.542, 3.081, -9.29], [1.523, 3.103, -9.27], [-4.59, 3.11, -9.239], [-1.54, 6.126, -9.177], [-0.019, 0.026, -8.228], [-0.015, 3.049, -8.182], [0.021, 6.147, -8.15], [-3.089, 6.18, -8.14], [-3.06, 3.094, -8.138], [-3.087, 7.731, -7.103], [-0.013, 1.53, -7.096], [0.011, 4.598, -7.091], [-3.066, 1.539, -7.078], [-3.087, 4.633, -7.069], [-1.542, 7.706, -5.995], [1.542, 4.618, -5.988], [-4.628, 4.616, -5.987], [-1.535, 4.623, -5.987], [-1.536, 1.538, -5.981], [-4.62, 3.08, -4.903], [1.539, 3.078, -4.904], [1.539, 6.156, -4.901], [-1.538, 3.081, -4.903], [-1.54, 6.164, -4.908], [0.0, 6.157, -3.81], [-3.079, 3.079, -3.81], [-3.079, 6.157, -3.81], [0.0, 0.0, -3.81], [0.0, 3.079, -3.81], [-3.079, 1.539, -2.721], [-3.079, 4.618, -2.721], [-3.079, 7.696, -2.721], [0.0, 1.539, -2.721], [0.0, 4.618, -2.721], [1.539, 4.618, -1.633], [-1.539, 1.539, -1.633], [-1.539, 4.618, -1.633], [-1.539, 7.696, -1.633], [-4.618, 4.618, -1.633], [1.539, 6.157, -0.544], [-1.539, 3.079, -0.544], [-1.539, 6.157, -0.544], [-4.618, 3.079, -0.544], [1.539, 3.079, -0.544], [-3.079, 6.157, 0.544], [0.0, 0.0, 0.544], [0.0, 3.079, 0.544], [0.0, 6.157, 0.544], [-3.079, 3.079, 0.544], [-3.079, 7.696, 1.633], [0.0, 1.539, 1.633], [0.0, 4.618, 1.633], [-3.079, 1.539, 1.633], [-3.079, 4.618, 1.633], [-1.539, 4.618, 2.721], [-1.539, 7.696, 2.721], [-4.618, 4.618, 2.721], [1.539, 4.618, 2.721], [-1.539, 1.539, 2.721], [-1.539, 6.157, 3.81], [-4.618, 3.079, 3.81], [1.539, 3.079, 3.81], [1.539, 6.157, 3.81], [-1.539, 3.079, 3.81], [-0.003, 3.07, 4.895], [0.002, 6.16, 4.898], [-3.075, 3.071, 4.891], [-3.079, 6.164, 4.892], [0.0, -0.006, 4.9], [-3.095, 4.619, 5.967], [0.004, 4.609, 5.979], [-0.015, 1.528, 6.001], [-3.068, 1.543, 6.004], [-3.058, 7.696, 6.014], [-1.561, 4.644, 7.031], [-4.626, 4.592, 7.048], [1.543, 4.614, 7.072], [-1.502, 7.707, 7.111], [-1.54, 1.515, 7.116], [-1.588, 3.115, 8.103], [-1.485, 6.147, 8.158], [-4.58, 6.099, 8.146], [1.523, 6.124, 8.21], [-4.635, 3.113, 8.225], [-0.02, 3.452, 9.055], [-2.971, 6.393, 9.248], [-3.126, 8.805, 9.311], [0.001, 5.859, 9.321], [-3.038, 3.109, 9.328], [-4.801, 4.724, 10.225], [-1.302, 2.514, 10.92], [-0.203, 6.162, 11.186], [0.505, 4.111, 11.574], [-2.284, 4.95, 11.716], [-3.764, 2.058, 11.737], [2.196, 6.432, 11.791], [-4.037, 5.981, 11.844], [-3.159, 3.605, 13.309], [-4.943, 4.587, 13.251], [-3.173, 7.374, 13.291], [-0.124, 5.995, 13.501], [-1.334, 2.715, 13.493], [-3.893, 2.163, 14.898], [-2.423, 5.095, 14.91], [0.743, 3.694, 15.078], [-0.833, 0.461, 15.058], [-1.602, 2.862, 16.602], [-4.674, 4.393, 16.589], [-0.089, 5.935, 16.592], [-3.128, 7.463, 16.571], [-3.913, 2.085, 18.136], [-0.83, 0.55, 18.143], [-2.38, 5.171, 18.167], [0.71, 3.621, 18.185], [-3.148, 7.456, 19.734], [-0.067, 5.936, 19.712], [-4.662, 4.412, 19.731], [-1.608, 2.861, 19.706]]}, "structure_relaxed_in_r2scan": {"lattice_angstrom": [[3.079, 6.157, 0.0], [-6.157, 3.079, 0.0], [3.257, -0.65, 37.215]], "species": ["Ta", "Ta", "Ta", "Ta", "Ta", "Ta", "Ta", "Ta", "C", "Ta", "Ta", "Ta", "Ta", "C", "Si", "Si", "C", "Si", "Si", "Si", "Si", "Si", "C", "C", "C", "C", "C", "Si", "Si", "Si", "Si", "Si", "C", "C", "C", "C", "C", "Si", "Si", "Si", "Si", "Si", "C", "C", "C", "C", "C", "Si", "Si", "Si", "Si", "Si", "C", "C", "C", "C", "C", "Si", "Si", "Si", "Si", "Si", "C", "C", "C", "C", "C", "Si", "Si", "Si", "Si", "Si", "C", "C", "C", "C", "C", "Si", "Si", "Si", "Si", "Si", "C", "C", "C", "C", "C", "Si", "Si", "Si", "Si", "Si", "C", "C", "C", "C", "C", "Si", "Si", "Si", "Si", "Si", "C", "C", "C", "C", "C", "Si", "Si", "Si", "Si", "Si", "Ta", "Si", "C", "Ta", "Ta", "Ta", "Ta", "C", "C", "Ta", "Ta", "Ta", "Ta", "Ta", "Ta", "Ta", "Ta", "Ta", "Ta", "Ta", "Ta", "Ta", "Ta", "Ta", "Ta", "Ta", "Ta", "Ta", "Ta"], "cartesian_positions_angstrom": [[2.011, 5.82, -16.104], [-0.88, 7.284, -16.104], [-2.566, 4.325, -15.911], [0.642, 2.723, -15.924], [-4.913, 3.215, -14.518], [-1.719, 2.011, -14.53], [-3.113, 6.877, -14.372], [-0.221, 5.029, -14.373], [-4.064, 5.066, -14.338], [0.471, 2.652, -12.808], [1.857, 5.87, -12.832], [-2.603, 4.28, -12.727], [-0.66, 7.327, -12.666], [-1.665, 1.96, -12.26], [-5.029, 3.292, -12.029], [-3.123, 6.771, -11.822], [-0.126, 4.672, -11.731], [1.363, 4.616, -10.441], [-1.917, 1.609, -10.425], [-4.281, 4.654, -10.355], [-1.542, 4.637, -10.335], [-1.332, 7.663, -10.218], [1.514, 6.179, -9.354], [-1.54, 3.074, -9.273], [1.524, 3.094, -9.269], [-4.585, 3.104, -9.214], [-1.531, 6.126, -9.174], [-0.015, 0.022, -8.223], [-0.009, 3.04, -8.18], [0.019, 6.141, -8.145], [-3.087, 6.176, -8.146], [-3.06, 3.088, -8.13], [-3.085, 7.722, -7.095], [-0.011, 1.525, -7.084], [0.014, 4.593, -7.083], [-3.064, 1.534, -7.068], [-3.083, 4.629, -7.063], [-1.541, 7.704, -5.996], [1.544, 4.614, -5.989], [-4.625, 4.612, -5.988], [-1.533, 4.621, -5.988], [-1.535, 1.534, -5.98], [-4.619, 3.078, -4.898], [1.54, 3.076, -4.9], [1.539, 6.152, -4.896], [-1.538, 3.08, -4.899], [-1.538, 6.162, -4.904], [0.0, 6.157, -3.81], [-3.079, 3.079, -3.81], [-3.079, 6.157, -3.81], [0.0, 0.0, -3.81], [0.0, 3.079, -3.81], [-3.079, 1.539, -2.721], [-3.079, 4.618, -2.721], [-3.079, 7.696, -2.721], [0.0, 1.539, -2.721], [0.0, 4.618, -2.721], [1.539, 4.618, -1.633], [-1.539, 1.539, -1.633], [-1.539, 4.618, -1.633], [-1.539, 7.696, -1.633], [-4.618, 4.618, -1.633], [1.539, 6.157, -0.544], [-1.539, 3.079, -0.544], [-1.539, 6.157, -0.544], [-4.618, 3.079, -0.544], [1.539, 3.079, -0.544], [-3.079, 6.157, 0.544], [0.0, 0.0, 0.544], [0.0, 3.079, 0.544], [0.0, 6.157, 0.544], [-3.079, 3.079, 0.544], [-3.079, 7.696, 1.633], [0.0, 1.539, 1.633], [0.0, 4.618, 1.633], [-3.079, 1.539, 1.633], [-3.079, 4.618, 1.633], [-1.539, 4.618, 2.721], [-1.539, 7.696, 2.721], [-4.618, 4.618, 2.721], [1.539, 4.618, 2.721], [-1.539, 1.539, 2.721], [-1.539, 6.157, 3.81], [-4.618, 3.079, 3.81], [1.539, 3.079, 3.81], [1.539, 6.157, 3.81], [-1.539, 3.079, 3.81], [-0.004, 3.072, 4.897], [0.001, 6.159, 4.904], [-3.076, 3.074, 4.896], [-3.083, 6.164, 4.897], [-0.001, -0.004, 4.905], [-3.099, 4.623, 5.967], [-0.002, 4.605, 5.982], [-0.013, 1.534, 5.993], [-3.069, 1.544, 5.999], [-3.068, 7.695, 6.015], [-1.57, 4.637, 7.039], [-4.633, 4.598, 7.054], [1.532, 4.622, 7.084], [-1.507, 7.704, 7.11], [-1.536, 1.518, 7.112], [-1.589, 3.109, 8.109], [-1.482, 6.141, 8.15], [-4.592, 6.101, 8.173], [1.519, 6.137, 8.206], [-4.649, 3.112, 8.207], [-0.043, 3.459, 9.099], [-2.964, 6.398, 9.25], [-3.145, 8.798, 9.336], [0.003, 5.904, 9.339], [-3.056, 2.996, 9.317], [-4.78, 4.671, 10.185], [-1.23, 2.509, 10.95], [-0.197, 6.194, 11.206], [0.548, 4.151, 11.556], [-2.233, 4.964, 11.688], [-3.687, 2.131, 11.682], [2.253, 6.442, 11.815], [-3.967, 6.042, 11.758], [-3.11, 3.637, 13.281], [-4.892, 4.636, 13.19], [-3.117, 7.389, 13.263], [-0.12, 6.018, 13.51], [-1.259, 2.75, 13.485], [-3.855, 2.204, 14.85], [-2.42, 5.118, 14.864], [0.783, 3.727, 15.052], [-0.801, 0.466, 15.021], [-1.578, 2.863, 16.578], [-4.69, 4.415, 16.533], [-0.08, 5.968, 16.572], [-3.106, 7.489, 16.483], [-3.902, 2.1, 18.06], [-0.814, 0.556, 18.066], [-2.349, 5.185, 18.071], [0.718, 3.641, 18.114], [-3.14, 7.452, 19.654], [-0.02, 5.954, 19.624], [-4.628, 4.432, 19.594], [-1.59, 2.853, 19.593]]}}], "notes_on_the_results": {"notes": ["at electron barriers under 0.02 eV the Fermi level is inside r²SCAN's own conduction band, whose electrons may hold the barrier up", "in all of its cells the two crystals have mixed, so the interface isn't abrupt: the barrier there is that of the mixed layer found, and not of the contact's own crystal and face, and the interface energy includes the heat of that reaction, as far as this thin cell and short search let it go", "the search could add or remove atoms at the chemical potentials given, as if from a reservoir, and the interface energy includes what that gained; had the two crystals been their only source, with pure elements left over, the same cells would give 1.35 J/m², or less if those elements reacted in turn"]}, "run_times": ["structure search with the learned potential PET-MAD, 7 runs (111 to 209 atoms): 679 to 1,162 s each on 16 vCPUs (AMD EPYC).", "r²SCAN relaxation in our DFT code, 2 runs (111 to 141 atoms): 123 to 158 s each on 16 vCPUs (AMD EPYC, Intel Xeon).", "r²SCAN single point in our DFT code (111 atoms): 220 s on 16 vCPUs (AMD EPYC).", "r²SCAN single point in our DFT code (141 atoms): 97 s on 16 vCPUs (AMD EPYC)."]}